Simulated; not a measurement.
{"formula": "FeSi64", "space_group": "P-43m", "property": "surface energy and band edges", "of": {"face": "(1 0 0)", "terminations": ["Si (out of 8 Si), with 8 Si at 1.35 Å, 8 Si at 2.70 Å, 8 Si at 4.06 Å, 8 Si at 5.43 Å, 8 Si at 6.78 Å and 8 Si at 8.14 Å beneath it as cut", "7 Si (out of 8 Si), with FeSi8 at 1.36 Å beneath it as cut"]}, "method": {"name": "r²SCAN on a slab", "program": "dft", "known_error": "Magnets with a gap are untested, and on ten faces of other crystals ionisation energies were on average 0.8 eV too low in r²SCAN and 0.4 eV off in HSE06, and up to 1.7 and 1.1 too low."}, "notes": ["The slab was started in the crystal's magnetic order, and no other was tried at the face.", "The band edges given are the crystal's own.", "Broken Si–Si bonds may be left dangling, and a face that rebonds can have a far lower energy and other band edges.", "The surface stress is rough: in our test on one face of a metal, it went from 0.8 to 1.9 N/m with the mesh and the thickness.", "The moments are sizes, for each element's outermost atoms, however deep those lie. Each is within a sphere whose radius is about 0.4 of its atom's shortest bond, so a change in that bond at the face changes the value by that alone.", "The cut shares one plane's atoms unevenly between the two sides, and a face that ends in a whole plane can have very different values.", "The cut breaks 13.5 Si–Si (2.35 to 2.37 Å) and 1.7 Fe–Si (2.39 to 2.73 Å) bonds per nm², for the two new faces together.", "The slab's two sides differ, so its energy and stress are their means, and any pair of numbers is in the order of the terminations.", "The slab's atoms weren't shaken in DFT, so any distortion that orders the orbitals at the face may have been missed. In our tests with a U on six faces whose ions have a choice of orbitals, shaking lowered two surface energies, by 12 and 23%.", "The slab is bare and stoichiometric. A learned potential (PET-OMat) chose its cut and starting positions, from which r²SCAN relaxed it, with its middle held. A reconstruction may have been missed.", "The remaining notes are on the crystal's structure and ground state.", "r²SCAN puts the magnetic metals Cr, Fe and Co too low in energy beside many of their compounds, so one that has been made can seem unstable, most of all where that element is among its competing phases.", "In an intermetallic compound, boride, carbide or silicide of a transition metal, the gap in r²SCAN can be too wide as well as too narrow.", "r²SCAN can choose the wrong magnetic order, or give one to a crystal that really has none."], "caution": "Some of these results are doubtful; see the notes after them.", "values": {"mean_surface_energy_J_per_m2": 1.47, "ionisation_energy_eV": [5.04, 4.81], "electron_affinity_eV": [4.55, 4.32], "work_function_eV": [4.94, 4.71], "mean_tensile_surface_stress_averaged_over_directions_N_per_m": 1.3, "outer_atoms_move_out_from_slab_middle_A": [{"Si": 0.42}, {"Si": {"least": -0.61, "greatest": 0.29}}], "moment_within_spheres_of_topmost_atoms_μB": [{"Fe": 2.01}, {"Fe": 0.83}], "their_moment_within_spheres_in_the_crystal_μB": [{"Fe": 1.97}, {"Fe": 1.97}]}, "structure": {"cell": {"a": 10.889}, "sites": [["Fe", "1a", 0, 0, 0], ["Si", "4e", 0.1267, 0.1267, 0.1267], ["Si", "4e", 0.2511, 0.2511, 0.2511], ["Si", "4e", 0.6249, 0.6249, 0.6249], ["Si", "4e", 0.7498, 0.7498, 0.7498], ["Si", "6f", 0.2505, 0, 0], ["Si", "6g", 0.25, 0.5, 0.5], ["Si", "12h", 0.2496, 0.5, 0], ["Si", "12i", 0.1252, 0.1252, 0.6255], ["Si", "12i", 0.3752, 0.3752, 0.1245]], "relaxed_in": "r²SCAN", "starting_structure": "a calculated one from the Open Quantum Materials Database", "slab": {"atoms": 260, "thickness_A": 21.8, "surface_cell": {"a": 15.4, "b": 15.4, "gamma": 90.0}}}, "ground_state": {"method": "r²SCAN", "program": "dft", "energy_above_hull_meV_per_atom": 37, "magnetic_order": "antiferromagnetic"}, "notes_on_the_results": {"notes": ["Those differ slightly, which adds to the error of any difference between the runs, and can by itself fail a check.", "Relaxing forms new Si–Si bonds of 2.29 Å in place of severed ones.", "It moves Si atoms by up to 1.2 Å, so the values are of a face that has rearranged, and may no longer end as it was cut.", "The slab has next to no gap. That may be because its faces have states of their own or charge passes between them, but also because its d or f electrons have filled other orbitals than in the crystal, so all its values are doubtful.", "A calculation of the band edges in HSE06 failed, since the slab's spins changed in one of its runs.", "Another cut of this face gives 1.47 J/m², as the mean of its two sides."]}, "run_times": {"this_property": ["The learned potential PET-OMat, first guess at the structure, which DFT may not use (130 atoms): 9 s on 4 vCPUs (AMD EPYC).", "The learned potential PET-OMat, screening and relaxations of candidate slabs, 4 runs: from 12 s (at most 96 atoms) to 3.8 min (at most 200 atoms, 2 faces) on 16 vCPUs (AMD EPYC), summing to 6.2 min.", "r²SCAN single point, 16 runs (spin-polarised): from 69 s (130 atoms, 16 k-points) to 12 min (130 atoms, 20 k-points, cell with vacuum) on 16 vCPUs (AMD EPYC), summing to 1.7 h.", "r²SCAN single point, 6 runs (260 atoms, spin-polarised, cell with vacuum): from 10 min (16 k-points) to 25 min (20 k-points) on 32 vCPUs, summing to 1.8 h.", "r²SCAN relaxation in a fixed cell, 8 runs (130 atoms, spin-polarised, cell with vacuum): from 3.6 min (4 k-points, 9 steps) to 9.7 min (4 k-points, 13 steps) on 16 vCPUs (AMD EPYC), summing to 49 min.", "r²SCAN relaxation in a fixed cell, 4 runs (260 atoms, spin-polarised, cell with vacuum): from 10 min (9 k-points, 9 steps) to 26 min (9 k-points, 13 steps) on 32 vCPUs (AMD EPYC), summing to 68 min.", "HSE06 single point with band energies (130 atoms, 2 k-points, bands at 3 k-points, spin-polarised): 3.8 min on 32 vCPUs (AMD EPYC).", "HSE06 single point (130 atoms, 2 k-points, spin-polarised): 53 min on 32 vCPUs (AMD EPYC).", "r²SCAN single point with band energies, 2 runs (130 atoms, bands at 1 k-point, spin-polarised): 29 s (4 k-points) and 45 s (8 k-points) on 16 vCPUs (AMD EPYC).", "r²SCAN single point with band energies (260 atoms, 16 k-points, bands at 12 k-points, spin-polarised, cell with vacuum): 34 min on 32 vCPUs (Intel Xeon).", "HSE06 single point, 3 runs (130 atoms, 4 k-points, spin-polarised, cell with vacuum): 10 to 26 min each on 32 vCPUs, summing to 49 min.", "HSE06 single point (130 atoms, 4 k-points, spin-polarised, cell with vacuum): 27 min on 16 vCPUs (AMD EPYC).", "Together these used 215 vCPU-hours.", "These runs were for 4 cuts of its faces together."]}}